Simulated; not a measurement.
{"formula": "CuFeAlO4", "space_group": "C222_1", "property": "orbital make-up of the electronic states", "method": {"name": "r²SCAN+U (U = 3 eV on Cu and 2.5 eV on Fe), with Löwdin's projections of the states", "program": "our DFT code", "known_error": "In our tests on eleven compounds of Cr to Ni, VASP's U, which acts on other orbitals than our DFT code's, gave the d states 1 to 9 points more of the valence edge, in one made the lowest empty state another band's, and moved the d states' centre up by up to 0.4 eV and the anion's p down by up to 0.6 in the five where those were compared, while another choice of orbitals often changes a share by 10 to 60% of itself."}, "notes": ["Our DFT code projects the states on free atoms' orbitals, made orthogonal by Löwdin's method, and our own script averages over energy, so counts and shares are approximate.", "A shell's centre is the mean energy of the middle 80% of its filled states, over all its element's atoms, and its marks are the means around their 10% and 90% points. Its count includes its share of the bonds, so a formally empty shell has one too.", "What a shell has below the lowest energy that is counted, as in the 2s bands of N, O and F, is left out, so its count can be short.", "Energies are from the valence-band top, and states are counted down to −12 eV. A shell may have gaps between its marks, so its centre is a mean and needn't be a level. Weight in a distant band can pull a mark far out, and the centre too.", "The U lowers the filled states of the shell that it acts on and raises the empty ones, so these figures depend on its size.", "The shares of the highest filled and the lowest empty state are means over any states that are degenerate with them. Those within 0.3 eV can differ, since a flatter band nearby can outweigh that state.", "The rest of the states lies in shells that aren't named, such as most elements' outer s, or in no orbital, as between the atoms. Most metals' empty p shells aren't projected on, so their neighbours' counts and shares take in part of that weight.", "The remaining notes are on the crystal's structure and ground state.", "In our tests on ten oxides and oxychlorides of divalent Cu, the gap in r²SCAN with a U missed measured ones by 0.4 eV on average, and was from 1.0 too narrow to 0.4 too wide.", "r²SCAN+U can choose the wrong magnetic order, or give one to a crystal that really has none.", "Where Cu is beyond divalent, the gap and the moments can be false: r²SCAN with a U gave both to LaCuO₃, whose films are paramagnetic metals (Wang et al., arXiv:2504.07369, 2025).", "With a U, an order of the d orbitals can distort a crystal far more than it really does."], "caution": "The crystal's structure or ground state is in some doubt; see the notes after the results.", "values": {"filled_shells": {"Cu 3d": {"electrons_per_atom": 9.2, "centre_eV": -3.49, "lower_mark_eV": -5.8, "upper_mark_eV": -1.3}, "Fe 3d": {"electrons_per_atom": 5.6, "centre_eV": -6.08, "lower_mark_eV": -7.4, "upper_mark_eV": -2.2}, "Al 3p": {"electrons_per_atom": 0.7, "centre_eV": -4.27, "lower_mark_eV": -6.6, "upper_mark_eV": -1.6}, "O 2p": {"electrons_per_atom": 5.2, "centre_eV": -3.26, "lower_mark_eV": -6.1, "upper_mark_eV": -0.8}}, "shares_within_0.3_eV_of_the_valence_band_top_percent": {"O 2p": 65, "Cu 3d": 26, "Fe 3d": 6, "Al 3p": 1, "the rest": 2}, "shares_within_0.3_eV_of_the_conduction_band_bottom_percent": {"Cu 3d": 41, "Fe 3d": 37, "O 2p": 19, "Al 3p": 1, "the rest": 3}, "shares_of_the_highest_filled_state_percent": {"O 2p": 68, "Cu 3d": 23, "Fe 3d": 7, "the rest": 2}, "shares_of_the_lowest_empty_state_percent": {"Cu 3d": 56, "O 2p": 21, "Fe 3d": 17, "Al 3p": 1, "the rest": 5}}, "structure": {"cell": {"a": 8.047, "b": 8.602, "c": 8.139}, "sites": [["Cu", "8c", 0.122, 0.1212, 0.123], ["Fe", "8c", 0.1307, 0.3692, 0.3736], ["Al", "4a", 0.7535, 0, 0], ["Al", "4b", 0, 0.736, 0.25], ["O", "8c", 0.1203, 0.1287, 0.3759], ["O", "8c", 0.1211, 0.3893, 0.1311], ["O", "8c", 0.1265, 0.1445, 0.8761], ["O", "8c", 0.1321, 0.3834, 0.6209]], "relaxed_in": "r²SCAN+U (U = 3 eV on Cu and 2.5 eV on Fe)", "starting_structure": "a calculated one from the Open Quantum Materials Database"}, "ground_state": {"method": "r²SCAN+U", "program": "our DFT code", "energy_above_hull_meV_per_atom": 81, "magnetic_order": "antiferromagnetic"}, "notes_on_the_results": {"notes": ["The remaining notes are on the crystal's structure and ground state.", "The crystal's relaxation began in space group P4_122 with 28 atoms in the primitive cell, and didn't keep that symmetry.", "The electrons with a U may settle in several states, and this is the lowest that a search found in this cell."]}, "run_times": {"this_property": ["Our DFT code, r²SCAN+U single point with density of states (56 atoms, 3×3×3 k-mesh, 7×7×7 k-mesh for the density of states, spin-polarised): 23 min on 16 vCPUs (Intel Xeon)."]}}